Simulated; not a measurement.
{"formula": "YNi3Sn2", "space_group": "P-62m", "property": "optical response and colour of a metal", "method": {"name": "r²SCAN", "program": "dft", "known_error": "In our tests on 21 metals, its reflectance near 633 nm missed the measured one by 4 percentage points in the median, but by 19 to 28 in copper, TiN and AuAl₂, and in an earlier test by 38 in VN."}, "notes": ["The spectrum is that of independent particles, without local fields or spin–orbit coupling. The free electrons' damping isn't calculated, but taken as 0.1 eV. The transitions between bands are smeared by 0.1 eV, and their lifetimes, which would smooth peaks and dips, are left out.", "A reflectance is a flat surface's at normal incidence, and the colour is that of its mirror reflection in daylight. They and ε are means over polarisations. The film is free-standing and has that mean ε, and the sunlight is AM1.5G. The sphere is far smaller than the wavelength, and a value for a range is a mean over photon energy.", "The lowest plasmon is taken as the first energy at which ε₁ rises through zero with an ε₂ under 2, or under 5 if that zero is sharp. The strongest peak of energy loss can lie far higher. Over 8 eV ε₁ often grazes zero, so the plasmon can be many eV wide, and another zero could have counted. Its energy hasn't been tested against measurement."], "values": {"unscreened_plasma_energy_of_free_electrons_eV": 2.65, "least_unscreened_plasma_energy_over_polarisations_eV": 1.92, "polarisation_of_plasmon_and_onset": "along c", "lowest_plasmon_eV": 14.39, "interband_onset_eV": null, "reflectance_percent": {"450 nm": 42, "550 nm": 46, "633 nm": 51, "650 nm": 51}, "permittivity_at_633_nm": {"ε1": -1.8, "ε2": 15}, "interband_ε2": {"0.5 eV": 94, "0.75 eV": 63, "1 eV": 35, "1.25 eV": 21, "1.5 eV": 18, "2 eV": 14, "3 eV": 9.7, "5 eV": 9.4}, "plasmonic_quality_−ε1/ε2_at_633_nm": 0.13, "colour_CIELAB": {"L*": 74, "a*": 0, "b*": 5, "C*": 5}, "sunlight_absorbed_by_an_opaque_piece_percent": 43, "daylight_through_a_10_nm_film_percent": 33, "width_of_hyperbolic_range_eV": 0.0, "absorption_of_a_small_sphere_in_water_um2_per_um3": {"400 to 700 nm": 20, "700 to 1350 nm": 6.7}, "mean_interband_ε2_from_800_to_2500_nm": 42}, "structure": {"cell": {"a": 9.219, "c": 4.221}, "sites": [["Y", "1a", 0, 0, 0], ["Y", "2d", "1/3", "2/3", 0.5], ["Ni", "3g", 0.2917, 0, 0.5], ["Ni", "6j", 0.1659, 0.7911, 0], ["Sn", "3f", 0.468, 0, 0], ["Sn", "3g", 0.7424, 0, 0.5]], "relaxed_in": "r²SCAN", "starting_structure": "a calculated one from the Materials Project"}, "ground_state": {"method": "r²SCAN", "program": "dft", "energy_above_hull_meV_per_atom": 7, "magnetic_order": "none"}, "notes_on_the_results": {"notes": ["The free electrons' plasma energy is 2.65 eV (1.9 across c and 3.7 along c). The plasmon is given for light polarised along c, where the crystal conducts best. That polarisation's ε₁ first rises through zero at 1.34 eV, but with an ε₂ of 19 that is too damped to count as a plasmon. The lowest zero that is sharp, or has little loss, is the plasmon at 14.39 eV.", "For light polarised along c, the ε₂ of the transitions between bands is already over 1 at 0.3 eV, the lowest energy that is looked at, so no onset is given. A clear window, in which it stays under 1 just above the plasmon, is looked for only where the plasmon lies under 5 eV.", "The absorption of a small sphere of it in water has no strong, clear peak between 0.5 and 5 eV, but rises to 49 μm² per μm³ by 5 eV. The sphere's plasmon needs ε₁ near −3.5 and a small ε₂.", "From 2.06 eV to 2.92 eV, ε₁ is negative for one polarisation and positive for another, and that is the widest of several such stretches. But to count as hyperbolic it has to be larger in size than ε₂ in both, and no such range is 0.05 eV wide. Within that stretch it comes nearest at 2.13 eV, where ε is −1.4 + 13i across c and 1.3 + 12i along c."]}, "run_times": {"this_property": ["r²SCAN single point with independent-particle optics (18 atoms, 250 k-points, 294 bands, k·p interpolation between the k-points): 8.6 min on 4 vCPUs (Intel Xeon)."]}}